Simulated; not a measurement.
{"formula": "MgIn5S8", "space_group": "F-43m", "property": "orbital make-up of the electronic states", "method": {"name": "r²SCAN, with Löwdin's projections of the states", "program": "our DFT code", "known_error": "In our tests on 61 crystals, our DFT code and VASP agreed within 0.05 eV on a centre and 1 point on a share nine times in ten, but another choice of orbitals often changes a share by 10 to 60% of itself, and typically moves a centre by 0.1 eV, or by 0.3 for an early metal's d and 0.7 for a metal's p."}, "notes": ["Our DFT code projects the states on free atoms' orbitals, made orthogonal by Löwdin's method, and our own script averages over energy, so counts and shares are approximate.", "A shell's centre is the mean energy of the middle 80% of its filled states, over all its element's atoms, and its marks are the means around their 10% and 90% points. Its count includes its share of the bonds, so a formally empty shell has one too.", "Energies are from the Fermi level, and states are counted down to −17 eV. A shell may have gaps between its marks, so its centre is a mean and needn't be a level. Weight in a distant band can pull a mark far out, and the centre too.", "Densities of states are of both spins, and are converged to about 5%, except beside narrow peaks and in dips. Those at the Fermi level are averaged over about 0.1 eV, so beside a steep edge they take in its tail.", "The rest of the states lies in shells that aren't named, such as most elements' outer s, or in no orbital, as between the atoms. Most metals' empty p shells aren't projected on, so their neighbours' counts and shares take in part of that weight.", "These states are calculated without spin–orbit coupling, which would split In 5p."], "values": {"filled_shells": {"In 5s": {"electrons_per_atom": 1.0, "centre_eV": -7.68, "lower_mark_eV": -13.9, "upper_mark_eV": -3.0}, "In 5p": {"electrons_per_atom": 1.5, "centre_eV": null, "lower_mark_eV": null, "upper_mark_eV": -3.8}, "S 3p": {"electrons_per_atom": 4.7, "centre_eV": -4.5, "lower_mark_eV": -7.2, "upper_mark_eV": -2.9}}, "states_at_the_fermi_level_per_eV_per_atom": 0.2, "mean_states_per_eV_per_atom_in_ranges_from_the_fermi_level": {"−1.5 to 0 eV": 0.048, "−0.3 to 0 eV": 0.15, "0 to 0.3 eV": 0.26, "0 to 1.5 eV": 0.41}, "shares_at_the_fermi_level_percent": {"In 5s": 42, "S 3p": 30, "In 5p": 13, "the rest": 15}, "states_at_the_fermi_level_per_eV_per_atom_of_its_element": {"In 5s": 0.23, "In 5p": 0.075, "S 3p": 0.1}}, "structure": {"cell": {"a": 10.914}, "sites": [["Mg", "4a", 0, 0, 0], ["In", "4c", 0.25, 0.25, 0.25], ["In", "16e", 0.6272, 0.6272, 0.6272], ["S", "16e", 0.3837, 0.3837, 0.3837], ["S", "16e", 0.8686, 0.8686, 0.8686]], "relaxed_in": "r²SCAN", "starting_structure": "a calculated one from the Alexandria database"}, "ground_state": {"method": "r²SCAN", "program": "our DFT code", "energy_above_hull_meV_per_atom": 39, "magnetic_order": "none"}, "notes_on_the_results": {"notes": ["Part of In 5p lies far down, among the s bands, which pull its lower mark down to −14.9 eV, and can pull its centre too, which comes out at −7.89 eV, so neither is given as a value.", "Within 1.5 eV of the Fermi level the density of states, per eV and atom and averaged over about 0.1 eV, is highest (0.57) at +0.75 eV. It stays above half of that from +0.28 to +1.48 eV. Unaveraged, it is under 0.002, as in a gap or a very light band, from about −2.69 to −1.34 eV.", "The remaining notes are on the crystal's structure and ground state.", "The ground state's Fermi level lies about 1.4 eV above a gap of about 1.2 eV, with 1 electron between them for every 14 atoms."]}, "run_times": {"this_property": ["Our DFT code, r²SCAN single point with density of states (14 atoms, 6×6×6 k-mesh, 11×11×11 k-mesh for the density of states): 21 s on 16 vCPUs (AMD EPYC)."]}}